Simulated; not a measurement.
{"material": "amorphous Ta₅₅Ti₃₈Al₇ oxide", "family": "amorphous high-κ oxides", "design": {"base": "Ta", "second": "Al", "second_percent": 7, "third": "Ti", "third_percent": 38, "fourth": null, "fourth_percent": 0, "nitrogen": 0}, "nominal_atomic_percent": {"Al": 2.16, "O": 69.14, "Ta": 16.98, "Ti": 11.73}, "method": "One cell of this glass, which learned potentials quenched from the melt and DFT then relaxed. One cell's values scatter about the glass's. Springs kept the hot anions from pairing. So fast a quench leaves more disorder than a real glass has, and the composition may really crystallise or unmix. VASP then calculated the cells in r²SCAN+rVV10 at one k-point, without spin. A cell counts as relaxed if no force is over 0.15 eV/Å. A learned potential proposes how the ions follow a strain or a field, and directions in which it slides are pinned. That can leave one cell's modulus a fifth too high. The moduli are Voigt's averages, an upper bound. Neighbours are counted within 1.32 times the cation's usual distance to its three nearest anions, and their means are over the cations. The mean bond length averages each kind of bond's median. The formation energy is from the elements' crystals and molecules, whose runs had their own cutoff and k-meshes, with no correction. The electrons' responses are plain r²SCAN's. The spectrum is of independent electrons on a finer mesh, with the empty bands raised by HSE06's shift. Tauc's line is fitted where α is 30,000 to 200,000 per cm, and no gap is given where it ends well below the cells' lowest transitions. The index is at 633 nm, from ε∞ in a finite field, with that spectrum's dispersion.", "check_against_measurements": {"summary": "Against measurements on dense films and bulk glasses of oxides and oxynitrides, this method's mean error, and its root-mean-square error in a change, were: density 1% low and 5% (45 cases); Young's modulus 18% low and 21% (29 cases); index 1% high and 3% (34 cases); dielectric constant κ 3% low and 37% (76 cases); Tauc gap 13% low and 23% (31 cases, and 1 with no value). Over amorphous materials of all sorts, they were 1% high and 2% for 50 bond lengths, and 1% high and 13% for 53 coordination numbers. No formation energy or thermal conductivity was compared.", "properties": {"density": {"bar": "met", "least_change_taken_as_resolved": "12%"}, "Young's modulus": {"bar": "missed, with an error in a change of 21% (23% among films), against a bar of 11% and 64% for predicting no change", "least_change_taken_as_resolved": "26%"}, "refractive index": {"bar": "missed, with an error in a change of 4.1% among films, against a bar of 3.5% and 19% for predicting no change", "least_change_taken_as_resolved": "7%"}, "dielectric constant κ": {"bar": "missed, with an error in a change of 37% (45% among films), against a bar of 15% and 90% for predicting no change", "least_change_taken_as_resolved": "57%"}, "Tauc gap": {"bar": "missed, with an error in a change of 23%, against a bar of 9% and 39% for predicting no change", "least_change_taken_as_resolved": "26%"}, "mean bond length": {"bar": "missed, with an error in a change of 2.7% among films, against a bar of 2% and 22% for predicting no change", "least_change_taken_as_resolved": "4%"}, "mean coordination number": {"bar": "missed, with an error in a change of 13% (15% among films), against a bar of 10% and 69% for predicting no change", "least_change_taken_as_resolved": "17%"}}}, "atoms_in_the_cell": {"Al": 2, "O": 67, "Ta": 16, "Ti": 12}, "density_g_per_cm3": 6.147, "youngs_modulus_gpa": 109.671, "mean_coordination": 5.7, "mean_bond_length_angstrom": 1.968, "formation_energy_ev_per_atom": -3.12, "static_dielectric_constant": 22.43, "refractive_index": 2.185, "tauc_gap_ev": 4.36, "bulk_modulus_gpa": 81.344, "shear_modulus_gpa": 42.998, "electronic_dielectric_constant": 4.553, "hse06_gap_between_levels_at_gamma_ev": 4.289, "failures": [], "structure_from_the_learned_potential": {"cubic_cell_side_angstrom": 10.805, "positions_angstrom": {"Al": [[0.22, 4.373, 4.516], [9.246, 7.473, 7.363]], "O": [[8.23, 6.905, 3.894], [10.186, 7.602, 5.771], [2.944, 9.728, 0.811], [9.616, 0.201, 0.073], [10.087, 8.446, 10.768], [6.399, 2.225, 8.955], [4.115, 4.11, 2.886], [3.073, 2.132, 4.737], [10.617, 0.107, 8.292], [4.793, 0.665, 10.792], [0.928, 1.669, 0.705], [4.169, 7.027, 1.049], [2.679, 8.195, 3.739], [2.91, 4.057, 8.266], [6.606, 0.608, 2.738], [5.717, 2.926, 4.917], [0.114, 5.293, 0.007], [6.627, 0.653, 6.063], [9.404, 1.382, 2.542], [8.832, 9.437, 2.659], [0.811, 3.116, 9.373], [6.159, 4.122, 10.508], [1.939, 0.525, 9.484], [7.686, 3.39, 6.685], [1.958, 4.419, 1.381], [1.182, 5.872, 3.889], [6.115, 5.538, 2.32], [9.993, 4.775, 2.975], [0.603, 10.263, 1.884], [2.949, 1.418, 2.161], [9.717, 4.892, 5.564], [5.557, 10.407, 8.449], [7.971, 10.582, 8.598], [0.922, 3.025, 3.36], [10.713, 8.361, 3.662], [2.178, 1.075, 6.821], [8.49, 7.902, 9.028], [1.139, 3.698, 5.906], [1.641, 9.446, 6.011], [4.154, 10.555, 4.738], [7.549, 6.459, 0.572], [7.485, 4.459, 3.97], [8.561, 9.031, 6.531], [1.333, 7.468, 1.635], [3.305, 2.67, 10.373], [4.942, 9.019, 2.508], [7.295, 9.915, 0.217], [10.633, 6.853, 8.437], [8.359, 3.991, 1.147], [4.488, 2.361, 7.378], [5.865, 8.371, 6.881], [7.414, 1.656, 0.417], [5.908, 5.863, 5.538], [9.655, 6.669, 1.556], [0.965, 0.498, 4.14], [9.195, 2.357, 9.42], [8.582, 4.991, 9.487], [5.881, 6.82, 9.417], [1.679, 6.583, 6.347], [2.059, 6.148, 9.738], [1.971, 8.846, 8.601], [7.006, 9.277, 4.658], [3.757, 4.546, 5.438], [5.581, 4.653, 7.904], [3.798, 6.818, 7.681], [4.044, 4.954, 10.307], [7.854, 6.375, 7.044]], "Ta": [[4.778, 3.463, 9.117], [10.751, 1.419, 9.789], [5.462, 4.629, 4.145], [8.861, 8.481, 4.477], [8.145, 5.439, 2.318], [6.888, 9.922, 7.093], [1.865, 7.068, 8.176], [9.383, 6.482, 10.242], [1.282, 7.727, 4.915], [5.618, 6.572, 7.487], [2.84, 3.314, 6.425], [5.561, 5.978, 0.275], [2.951, 0.774, 0.331], [0.607, 5.722, 1.947], [5.655, 10.159, 3.718], [2.008, 4.289, 10.217]], "Ti": [[0.364, 1.261, 2.546], [1.485, 10.467, 7.842], [8.734, 9.566, 9.968], [6.221, 2.38, 6.575], [8.032, 4.971, 5.817], [7.904, 3.367, 10.266], [10.486, 8.825, 1.787], [6.33, 0.482, 9.823], [2.772, 2.942, 3.105], [3.235, 8.307, 1.903], [2.401, 0.286, 5.138], [8.087, 0.487, 1.586]]}}, "structure_relaxed_by_dft": {"cubic_cell_side_angstrom": 10.747, "positions_angstrom": {"Al": [[0.225, 4.338, 4.52], [9.204, 7.417, 7.325]], "O": [[8.191, 6.877, 3.855], [10.146, 7.533, 5.734], [2.962, 9.654, 0.781], [9.564, 0.212, 0.068], [10.038, 8.409, 10.705], [6.365, 2.228, 8.871], [4.159, 4.015, 2.817], [3.038, 2.122, 4.716], [10.533, 0.074, 8.233], [4.755, 0.659, 10.706], [0.905, 1.739, 0.683], [4.126, 6.959, 1.084], [2.697, 8.147, 3.738], [2.884, 4.104, 8.22], [6.563, 0.637, 2.715], [5.676, 2.943, 4.965], [0.114, 5.198, 0.02], [6.611, 0.693, 5.965], [9.341, 1.416, 2.507], [8.814, 9.417, 2.629], [0.811, 3.089, 9.218], [6.106, 4.089, 10.465], [1.891, 0.506, 9.446], [7.699, 3.357, 6.683], [1.98, 4.386, 1.402], [1.212, 5.818, 3.886], [6.087, 5.526, 2.32], [9.94, 4.773, 2.99], [0.663, 10.247, 1.825], [2.903, 1.375, 2.178], [9.68, 4.897, 5.565], [5.498, 10.406, 8.32], [7.913, 10.537, 8.526], [0.903, 3.013, 3.351], [10.685, 8.331, 3.638], [2.139, 1.06, 6.798], [8.443, 7.854, 8.979], [1.088, 3.621, 5.913], [1.632, 9.374, 5.998], [4.123, 10.508, 4.744], [7.516, 6.429, 0.586], [7.451, 4.411, 3.963], [8.553, 8.984, 6.503], [1.331, 7.434, 1.624], [3.262, 2.639, 10.311], [4.944, 8.977, 2.518], [7.249, 9.852, 0.199], [10.567, 6.79, 8.409], [8.327, 3.951, 1.132], [4.413, 2.342, 7.36], [5.84, 8.329, 6.84], [7.352, 1.639, 0.374], [5.845, 5.867, 5.496], [9.625, 6.622, 1.526], [0.909, 0.487, 4.133], [9.127, 2.341, 9.322], [8.507, 4.963, 9.404], [5.854, 6.787, 9.385], [1.667, 6.499, 6.34], [2.044, 6.142, 9.751], [1.967, 8.795, 8.61], [6.985, 9.249, 4.678], [3.678, 4.555, 5.342], [5.564, 4.608, 7.84], [3.789, 6.802, 7.664], [4.0, 4.922, 10.27], [7.793, 6.345, 7.01]], "Ta": [[4.724, 3.443, 9.083], [10.692, 1.422, 9.7], [5.429, 4.616, 4.123], [8.84, 8.447, 4.452], [8.115, 5.4, 2.307], [6.855, 9.886, 6.99], [1.886, 7.017, 8.161], [9.335, 6.431, 10.178], [1.291, 7.658, 4.912], [5.616, 6.535, 7.458], [2.82, 3.306, 6.386], [5.526, 5.934, 0.294], [2.909, 0.76, 0.333], [0.623, 5.679, 1.956], [5.634, 10.137, 3.725], [1.961, 4.259, 10.161]], "Ti": [[0.358, 1.277, 2.528], [1.46, 10.376, 7.792], [8.698, 9.527, 9.89], [6.203, 2.38, 6.611], [7.993, 4.921, 5.801], [7.851, 3.334, 10.185], [10.481, 8.802, 1.76], [6.287, 0.456, 9.74], [2.763, 2.938, 3.068], [3.233, 8.265, 1.915], [2.369, 0.296, 5.114], [8.042, 0.49, 1.569]]}}, "run_times": ["melt and quench on the learned potential PET-MAD-S 1.6 (with VASP's single points, to correct its pressure), 6 runs (97 to 104 atoms): 6,047 to 9,669 s each on 4 vCPUs (AMD EPYC).", "r²SCAN+rVV10 relaxation in VASP, 6 runs (97 to 104 atoms): 645 to 2,623 s each on 16 vCPUs (AMD EPYC, Intel Xeon).", "r²SCAN response to a field in VASP, 4 runs (97 to 104 atoms): 1,013 to 2,312 s each on 16 vCPUs (AMD EPYC, Intel Xeon).", "r²SCAN+rVV10 force constants in VASP, 4 runs (97 to 104 atoms): 468 to 2,257 s each on 16 vCPUs (AMD EPYC, Intel Xeon).", "r²SCAN+rVV10 elastic constants in VASP, 6 runs (97 to 104 atoms): 809 to 1,967 s each on 16 vCPUs (AMD EPYC, Intel Xeon).", "HSE06 levels in VASP, 4 runs (97 to 104 atoms): 293 to 406 s each on 16 vCPUs (AMD EPYC).", "r²SCAN optical spectrum in VASP, 4 runs (97 to 104 atoms): 531 to 1,377 s each on 16 vCPUs (AMD EPYC, Intel Xeon)."]}